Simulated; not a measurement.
{"formula": "CuGaAl2", "space_group": "Cmcm", "property": "electric field gradients and quadrupole couplings", "method": {"name": "r²SCAN", "program": "dft", "known_error": "In our tests on 74 crystals, 83 quadrupole couplings of various elements lay typically 10% from the measured ones, and within 25% four times in five, though small ones can be far off."}, "notes": ["The gradients are for atoms at rest. Vzz is the tensor's principal value of largest size. A coupling is the size of eQVzz/h, for the isotope's tabulated quadrupole moment Q (Stone, IAEA, INDC(NDS)-0833, 2021)."], "caution": "Some of these results are doubtful; see the notes after them.", "structure": {"cell": {"a": 3.797, "b": 8.852, "c": 7.416}, "sites": [["Cu", "4c", 0, 0.231, 0.25], ["Ga", "4c", 0, 0.9435, 0.25], ["Al", "8f", 0, 0.3563, 0.5529]], "relaxed_in": "r²SCAN", "starting_structure": "a calculated one from the Alexandria database"}, "values": {"sites": {"Cu": {"Vzz_1e21_V_per_m2": -1.67, "asymmetry": 0.74, "Vzz_axis": "along c", "isotope": "63Cu", "quadrupole_coupling_size_MHz": 8.88, "highest_NQR_line_MHz": 4.83}, "Ga": {"Vzz_1e21_V_per_m2": 4.98, "asymmetry": 0.55, "isotope": "69Ga", "quadrupole_coupling_size_MHz": 20.6, "highest_NQR_line_MHz": 10.8}, "Al": {"Vzz_1e21_V_per_m2": -0.37, "asymmetry": 0.97, "isotope": "27Al", "quadrupole_coupling_size_MHz": 1.31, "highest_NQR_line_MHz": 0.347}}}, "ground_state": {"method": "r²SCAN", "program": "dft", "energy_above_hull_meV_per_atom": 133, "magnetic_order": "none"}, "notes_on_the_results": {"notes": ["By Löwdin's projections, Cu's d orbitals hold 9.67 electrons, and dxy + dx²−y² − (dxz + dyz)/2 − dz² is +0.01, with z along the axis of Vzz. These counts move charge from anions to cations, so they compare only between sites with like neighbours, and to about 0.03 electron. A positive imbalance makes Vzz more positive, but uneven p orbitals, which aren't counted, often outweigh it.", "At Ga and Al, a coarser mesh of k-points may change the gradient by up to a quarter, or by 0.04 × 10²¹ V/m² where it is small.", "Where the asymmetry is near 1, Vzz's sign and axis say little."]}, "run_times": {"this_property": ["r²SCAN single point with electric field gradients, 2 runs (8 atoms): 9 s (3,456 k-points) and 9 s (1,512 k-points) on 16 vCPUs.", "r²SCAN single point (8 atoms, 800 k-points): 45 s on 4 vCPUs (Intel Xeon).", "Together these used 7.8 vCPU-minutes."]}}